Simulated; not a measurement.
{"material": "amorphous Sb₂₂Ge₂₀Se₃₁Te₂₇", "nominal_atomic_percent": {"Ge": 20.0, "Sb": 22.0, "Se": 31.0, "Te": 27.0}, "how_its_cells_were_made": "A learned potential (a NEP) cooled 6 melts of about 100 atoms (starting temperature 1200 K) at 0.7 K/ps, under 0.3 GPa, and another, PET-MAD, annealed them. VASP, in r²SCAN+rVV10 without spin, then relaxed each glass's atoms and volume at 0 K. The melts were cooled under a load, which was chosen to bring six trial glasses near their measured densities. So fast a quench leaves more disorder than a real glass has, and the composition may really crystallise or unmix.", "cell": "Number 6 of 6. One cell's values scatter about the glass's.", "atoms_in_the_cell": {"Ge": 20, "Sb": 22, "Se": 31, "Te": 27}, "structure": {"method": "A learned potential's quench, last relaxed in r²SCAN+rVV10 by our DFT code.", "cubic_cell_side_angstrom": 14.625, "positions_angstrom": {"Ge": [[2.77, 11.73, 10.8], [2.01, 10.85, 6.93], [6.03, 10.83, 10.97], [7.28, 5.89, 4.78], [9.05, 5.06, 3.3], [13.99, 10.35, 8.99], [4.75, 7.87, 6.56], [12.81, 5.57, 8.26], [10.02, 10.23, 10.8], [4.41, 1.64, 5.31], [10.88, 13.62, 7.37], [6.55, 9.75, 8.65], [14.24, 14.51, 10.93], [9.25, 7.59, 8.2], [0.56, 4.94, 0.47], [5.18, 14.11, 2.68], [4.55, 10.92, 0.44], [10.52, 8.45, 3.41], [2.21, 10.45, 14.16], [5.34, 3.04, 7.15]], "Sb": [[5.21, 7.25, 13.37], [6.99, 8.81, 2.27], [7.79, 12.62, 14.45], [0.82, 2.8, 8.67], [14.36, 13.47, 1.0], [11.34, 7.04, 11.67], [1.49, 2.46, 2.39], [8.16, 3.42, 12.9], [2.31, 13.58, 5.0], [2.19, 7.09, 6.49], [13.21, 10.93, 12.73], [11.3, 14.16, 2.92], [8.14, 1.39, 5.14], [4.88, 2.98, 10.57], [1.58, 7.94, 13.27], [8.25, 11.96, 4.96], [11.97, 3.27, 4.52], [4.51, 3.42, 14.55], [0.82, 3.25, 12.97], [10.67, 14.27, 12.63], [11.96, 3.23, 11.03], [14.06, 8.76, 5.16]], "Se": [[6.11, 7.33, 8.44], [3.54, 7.72, 0.64], [13.89, 14.5, 3.36], [2.66, 13.72, 2.43], [6.5, 9.67, 14.21], [14.16, 11.13, 6.29], [14.23, 7.08, 0.16], [8.97, 10.12, 8.16], [5.25, 10.23, 6.62], [5.06, 6.58, 4.46], [2.01, 1.56, 14.53], [13.78, 3.58, 1.88], [2.03, 1.49, 5.72], [10.71, 5.45, 5.04], [1.6, 8.78, 8.36], [1.68, 12.46, 12.82], [13.21, 1.32, 9.1], [1.2, 12.21, 9.04], [14.34, 9.08, 11.39], [6.09, 1.45, 8.7], [5.98, 1.78, 12.87], [8.09, 13.97, 3.37], [10.8, 4.6, 9.03], [10.92, 4.9, 13.06], [9.15, 2.78, 2.82], [14.59, 5.16, 9.84], [1.95, 8.78, 4.47], [11.88, 12.6, 0.93], [2.54, 4.83, 1.91], [4.88, 13.89, 5.56], [5.04, 2.12, 3.1]], "Te": [[5.06, 10.81, 3.03], [10.64, 1.64, 6.54], [9.24, 10.51, 2.22], [0.87, 10.89, 1.88], [9.62, 1.58, 10.81], [9.81, 6.74, 1.47], [7.63, 4.26, 6.78], [8.98, 0.56, 0.14], [7.09, 4.86, 10.75], [8.33, 8.25, 5.12], [3.58, 4.57, 8.28], [8.43, 12.4, 11.64], [5.08, 13.42, 14.25], [13.98, 4.53, 6.13], [13.11, 1.21, 13.25], [12.18, 12.31, 10.4], [11.11, 12.1, 5.02], [3.67, 9.29, 11.19], [11.0, 9.28, 13.5], [6.68, 5.29, 0.37], [12.02, 8.06, 8.08], [4.83, 13.06, 10.08], [8.17, 13.69, 7.33], [2.16, 1.24, 10.68], [13.06, 9.48, 2.65], [8.66, 7.75, 11.01], [3.27, 4.98, 12.45]]}}, "density": {"method": "The volume that VASP's r²SCAN+rVV10 gave after the learned potential's quench.", "known_error": "It was about 4% under the measured density in 32 chalcogenide glasses and films.", "g_per_cm3": 5.32}, "thermal_conductivity": {"method": "Calculated by the harmonic theory of Allen and Feldman, in r²SCAN+rVV10 without spin, by our plane-wave PAW DFT code. That relaxed the cell's atoms again at its volume, to 0.003 eV/Å, and found its force constants by perturbation theory, at 300 eV and Γ. They were interpolated to 4×4×4 wavevectors, with the long-ranged forces of the Born charges. A mode's diffusivity sums its couplings to the others by the heat flux, and we gave that sum's delta function a Gaussian's standard deviation of 0.33 meV, which is four spacings of the lower half of the modes. The modes have Bose–Einstein statistics, and the structure is frozen at every temperature. Anharmonicity, the long free paths of sound waves, any electrons' heat and a film's interfaces are left out.", "known_error": "It usually reads low, and it failed its check on changes. For about 35 chalcogenide glasses and films at room temperature, it gave a median of about 0.75 of the measured value, and 0.6 to 1.15 for eight in ten. Most bulk selenides read about 0.7, as did Ge₂Sb₂Te₅, the best-measured film, while one laboratory's films and two Te-rich glasses mostly read high. It followed the changes among bulk Ge–Ga–Se glasses, but among like tellurides it did worse than assuming none. Other temperatures are unchecked, and many such glasses soften or crystallise below 600 K.", "cautions": ["Some of these results are doubtful; see the notes after them."], "at_300_k_w_per_m_k": 0.176, "along_x_y_and_z_at_300_k_w_per_m_k": [0.211, 0.186, 0.132], "by_temperature_w_per_m_k": {"100 K": 0.161, "150 K": 0.17, "200 K": 0.174, "250 K": 0.175, "300 K": 0.176, "400 K": 0.177, "500 K": 0.178, "600 K": 0.178}, "notes_on_the_results": {"cautions": ["In this cell, some interpolated modes away from Γ are imaginary, and are left out."]}}, "dielectric_response": {"method": "Perturbation theory in r²SCAN+rVV10 by our DFT code, on one shifted k-point, with the ions' part from the harmonic modes at Γ. One soft mode can dominate that part in a cell.", "known_error": "These weren't checked against measurements, and defect levels in a quenched cell's gap can inflate them. In 99 chalcogenide cells the electronic constant was a median 6% above that of a method in VASP, and the static one 9%. In this cell, the program warned that the k-points may be too few for this response.", "electronic_dielectric_constant": 14.9, "static_dielectric_constant": 55.5, "mean_born_charges_e": {"Ge": 2.33, "Sb": 3.53, "Se": -2.38, "Te": -1.86}}, "run_times": ["r²SCAN+rVV10 relaxation, perturbation theory with a field and Allen–Feldman sums in our DFT code (100 atoms): 1,339 s on 16 vCPUs (AMD EPYC)."]}